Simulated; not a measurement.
{"formula": "Y4SnTeSe2", "space_group": "P2/m", "property": "optical response and colour of a metal", "method": {"name": "r²SCAN+rVV10", "program": "dft", "known_error": "In our tests on 21 metals, its reflectance near 633 nm missed the measured one by 4 percentage points in the median, but by 19 to 28 in copper, TiN and AuAl₂, and in an earlier test by 38 in VN."}, "notes": ["The spectrum is that of independent particles, without local fields or spin–orbit coupling. The free electrons' damping isn't calculated, but taken as 0.1 eV. The transitions between bands are smeared by 0.1 eV, and their lifetimes, which would smooth peaks and dips, are left out.", "A reflectance is a flat surface's at normal incidence, and the colour is that of its mirror reflection in daylight. They and ε are means over polarisations. The film is free-standing and has that mean ε, and the sunlight is AM1.5G. The sphere is far smaller than the wavelength, and a value for a range is a mean over photon energy.", "The lowest plasmon is taken as the first energy at which ε₁ rises through zero with an ε₂ under 2, or under 5 if that zero is sharp. The strongest peak of energy loss can lie far higher. Over 8 eV ε₁ often grazes zero, so the plasmon can be many eV wide, and another zero could have counted. Its energy hasn't been tested against measurement."], "values": {"unscreened_plasma_energy_of_free_electrons_eV": 3.74, "least_unscreened_plasma_energy_over_polarisations_eV": 3.51, "polarisation_of_plasmon_and_onset": "in the direction in which the crystal conducts best", "lowest_plasmon_eV": 15.98, "interband_onset_eV": null, "reflectance_percent": {"450 nm": 34, "550 nm": 33, "633 nm": 33, "650 nm": 32}, "permittivity_at_633_nm": {"ε1": 3.8, "ε2": 8.1}, "interband_ε2": {"0.5 eV": 17, "0.75 eV": 17, "1 eV": 8.2, "1.25 eV": 7.5, "1.5 eV": 6.9, "2 eV": 8.0, "3 eV": 7.0, "5 eV": 8.0}, "colour_CIELAB": {"L*": 64, "a*": -1, "b*": -1, "C*": 1}, "sunlight_absorbed_by_an_opaque_piece_percent": 57, "daylight_through_a_10_nm_film_percent": 46, "width_of_hyperbolic_range_eV": 0.0, "absorption_of_a_small_sphere_in_water_um2_per_um3": {"400 to 700 nm": 19, "700 to 1350 nm": 14}, "mean_interband_ε2_from_800_to_2500_nm": 11}, "structure": {"cell": {"a": 7.291, "b": 4.213, "c": 7.342, "beta": 109.42}, "sites": [["Y", "2m", 0.2669, 0, 0.7659], ["Y", "2n", 0.2598, 0.5, 0.2458], ["Sn", "1a", 0, 0, 0], ["Te", "1f", 0, 0.5, 0.5], ["Se", "1e", 0.5, 0.5, 0], ["Se", "1g", 0.5, 0, 0.5]], "relaxed_in": "r²SCAN+rVV10", "starting_structure": "a calculated one from the Alexandria database"}, "ground_state": {"method": "r²SCAN+rVV10", "program": "dft", "energy_above_hull_meV_per_atom": 26, "magnetic_order": "none"}, "notes_on_the_results": {"notes": ["The free electrons' plasma energy is 3.74 eV (4.0 at 23° from a, 3.7 along b and 3.5 at 43° from c). The plasmon is given for light polarised in the direction in which the crystal conducts best. That polarisation's ε₁ first rises through zero at 1.38 eV, but with an ε₂ of 5.9 that is too damped to count as a plasmon. The lowest zero that is sharp, or has little loss, is the plasmon at 15.98 eV.", "Up to 8 eV, the mean ε₂ of the transitions between bands has local peaks of 8.7 at 2.5 eV and 8.0 at 5.0 eV. For light polarised in the direction in which the crystal conducts best, the ε₂ of the transitions between bands is already over 1 at 0.3 eV, the lowest energy that is looked at, so no onset is given. A clear window, in which it stays under 1 just above the plasmon, is looked for only where the plasmon lies under 5 eV.", "At 633 nm, depending on the polarisation, the reflectance runs from 30 to 35%, a contrast of 5 points.", "Between 0.5 and 5 eV, a small sphere of it in water absorbs with its most prominent peak at 1.36 eV, where its cross-section for each volume is 17 μm² per μm³ and ε is −2.8 + 7.2i for the polarisation that absorbs most. By 5 eV that cross-section has risen further, to 41. The sphere's plasmon needs ε₁ near −3.5 and a small ε₂.", "From 1.25 eV to 1.53 eV, ε₁ is negative for one polarisation and positive for another, and that is the widest of several such stretches. But to count as hyperbolic it has to be larger in size than ε₂ in both, and no such range is 0.05 eV wide. Within that stretch it comes nearest at 1.43 eV, where ε is −1.6 + 6.7i along b and 2.1 + 8.8i at 31° from a."]}, "run_times": {"this_property": ["r²SCAN+rVV10 single point with independent-particle optics (8 atoms, 250 k-points, 133 bands, k·p interpolation between the k-points): 39 s on 16 vCPUs (AMD EPYC)."]}}